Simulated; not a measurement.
{"formula": "Ni3P", "space_group": "I-4", "property": "relaxed structure and ground state", "method": {"name": "r²SCANh", "program": "dft", "in_general": "The crystal is relaxed with density functional theory in a plane-wave PAW code, using r²SCANh, a hybrid of r²SCAN with a tenth of exact exchange, with spin. DFT starts from a learned potential's guess (PET-MAD or PET-OMat) where that lies near the starting structure, and from the starting structure too where the guess goes far. A few collinear magnetic orders are tried wherever a moment survives, and the relaxation keeps the starting symmetry unless such an order lowers it. All this is at 0 K, for perfectly ordered crystals, without zero-point energy, spin–orbit coupling, a Hubbard U or long-range dispersion forces. Here r²SCAN relaxes each crystal first and searches its magnetic orders. r²SCANh then relaxes it again on a coarser k-mesh, and its energy is corrected to the usual mesh by the change that r²SCAN shows between the two. That leaves an error of about 2 meV per atom in an insulator, and up to 20 in a metal. Where both functionals give a crystal no moments and a gap of over 0.15 eV, and r²SCAN shows that the coarser mesh displaces its structure, that is corrected in the same way.", "caveats": ["Elemental Ni's magnetic order and energy are in doubt, since its d orbitals have several states. In our tests in HSE06, a ferromagnet of lower symmetry lay 0.05 eV per atom below the cubic one that was compared."]}, "notes": ["r²SCANh began from r²SCAN's result, and ran on a coarser k-mesh. Its energy is corrected to the usual mesh by the change that r²SCAN shows between the two, which in a metal leaves it uncertain by 5 to 20 meV per atom.", "Elemental Ni's magnetic order and energy are in doubt, since its d orbitals have several states. In our tests in HSE06, a ferromagnet of lower symmetry lay 0.05 eV per atom below the cubic one that was compared."], "structure": {"cell": {"a": 8.822, "c": 4.314}, "sites": [["Ni", "8g", 0.0322, 0.1341, 0.228], ["Ni", "8g", 0.0774, 0.6122, 0.0081], ["Ni", "8g", 0.1681, 0.7198, 0.4948], ["P", "8g", 0.0479, 0.2156, 0.7306]], "relaxed_in": "r²SCANh", "starting_structure": "a measured one from the Crystallography Open Database", "before_relaxation": {"space_group": "I-4", "cell": {"a": 8.95, "c": 4.385}, "sites": [["Ni", "8g", 0.031, 0.1349, 0.222], ["Ni", "8g", 0.0783, 0.6132, 0.002], ["Ni", "8g", 0.1677, 0.7201, 0.5], ["P", "8g", 0.0458, 0.2131, 0.73]]}}, "values": {"volume_Å3_per_atom": 10.49, "density_g_per_cm3": 8.19, "formation_energy_eV_per_atom": -0.445, "band_gap_eV": 0.0, "magnetic_order": "none"}, "measured": ["Measured at an unlisted temperature: a = 8.950 Å and c = 4.385 Å (Skála and Drábek, Mineralogical Magazine, 2003; COD 9011823). The relaxed volume is 4.4% smaller. In the measured cell, the relaxed fractional coordinates put every atom within 0.03 Å of its measured place."], "notes_on_the_results": {"notes": ["Relaxed Ni₃P: space group I-4, 16 atoms in the primitive cell, 10.49 Å³ per atom, 8.19 g/cm³", "Neighbours: Ni1 has 4 P (1 at 2.27, 2 at 2.29 and 1 at 2.32 Å) and 10 Ni at 2.43 to 2.91 Å. Ni2 has 2 P at 2.17 and 2.23 Å and 12 Ni at 2.40 to 2.88 Å. Ni3 has 3 P (1 at 2.18, 1 at 2.23 and 1 at 2.31 Å) and 10 Ni at 2.44 to 2.77 Å. P has 9 Ni at 2.17 to 2.32 Å.", "Formation energy: −0.445 eV per atom, from ferromagnetic fcc Ni (space group Fm-3m) and black P (space group Cmce; measured enthalpies start from red P or else from white P, which lies higher).", "Magnetism: no moments. No lower state with moments came from a search in r²SCAN, or from a start with high spins in r²SCANh.", "r²SCAN had relaxed the crystal to 10.63 Å³ per atom.", "Band gap (r²SCANh): none, so it is a metal."]}, "run_times": {"this_calculation": ["r²SCAN single point, 10 runs (16 atoms): from 12 s (81 k-points) to 3.5 min (648 k-points) on 4 vCPUs, summing to 10 min.", "r²SCAN single point, 3 runs: from 16 s (16 atoms, 648 k-points) to 97 s (32 atoms, 96 k-points, spin-polarised, light settings) on 16 vCPUs, summing to 2.3 min.", "r²SCAN single point (32 atoms, 96 k-points, spin-polarised, light settings): 5 s on one H100 GPU.", "r²SCAN relaxation (16 atoms, 320 k-points, 5 steps): 30 s on 16 vCPUs (AMD EPYC).", "r²SCANh single point (16 atoms, 81 k-points): 3.0 min on 16 vCPUs (AMD EPYC).", "r²SCANh single point, 2 runs (16 atoms, 81 k-points, spin-polarised): 7.9 to 9.4 min each on 32 vCPUs (AMD EPYC).", "r²SCANh relaxation (16 atoms, 81 k-points, 5 steps): 5.7 min on 16 vCPUs (AMD EPYC).", "Together these used 13 vCPU-hours and 5 s of an H100."]}}